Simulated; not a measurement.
{"formula": "Ba3W2O9", "space_group": "R-3c", "property": "point defect", "of": {"defect": "O vacancy", "site": ["O", "18e", 0.8549, 0, 0.25]}, "method": {"name": "r²SCAN supercell at one k-point, searched from several starting structures in PBEsol, relaxed in VASP, given its energies by single points in our DFT code, corrected for its size, and set against HSE06's band edges", "program": "VASP 6.6.1 for the supercells' structures, with our DFT code for their energies, our DFT code for the band edges and the permittivity, and pydefect 0.10.1 for the correction", "known_error": "Seven anion vacancies' levels were 0.6 eV from measured ones on average; formation energies were 0.5 eV off for Schottky and Frenkel pairs, nearly all in halides, and a like calculation of neutral oxygen vacancies was 0.8 eV off. All those tests but the oxygen vacancies' had VASP's energies for the supercells, and not our DFT code's. The cells weren't relaxed again in our DFT code, which would usually change the energies only slightly. A capture's relaxation and emission peak are more sensitive to that."}, "notes": ["The remaining notes are on the crystal's structure and ground state.", "In a wide-gap oxide of Ti, V, Nb, Ta, Mo or W, the gap in r²SCAN is typically 0 to 15% below the measured edge of absorption, by our tests."], "caution": "Some of these results are doubtful; see the notes after them.", "structure": {"cell": {"a": 10.158, "c": 13.996}, "sites": [["Ba", "18e", 0.3291, 0, 0.25], ["W", "12c", 0, 0, 0.145], ["O", "18e", 0.8549, 0, 0.25], ["O", "36f", -0.0014, 0.1604, 0.0897]], "relaxed_in": "r²SCAN", "starting_structure": "a measured one from the Crystallography Open Database"}, "values": {"host_band_gap_eV": 5.01, "stable_charges": [2, 1, 0], "further_charges_may_be_stable": true, "transition_levels": [{"charges": "+2/+1", "above_valence_band_eV": 3.02, "below_conduction_band_eV": 1.99}, {"charges": "+1/0", "above_valence_band_eV": 3.09, "below_conduction_band_eV": 1.92}], "formation_energy_with_fermi_level_at_valence_band_top_eV": {"+2": -5.24, "+1": -2.22, "0": 0.87}, "formation_energy_with_fermi_level_in_mid_gap_eV": -0.23, "growth_for_these_energies": {"favours_the_defect": "most", "chemical_potentials_from_elements_at_0_K_eV": {"O": -3.63}, "in_equilibrium_with": ["elemental W", "solid Ba₂WO₅ from the Materials Project"]}, "opposite_growth": {"chemical_potentials_from_elements_at_0_K_eV": {"O": -1.1}, "in_equilibrium_with": ["O₂ gas at 1000 K and 1 bar"], "adds_to_formation_energy_eV": 2.54}, "unpaired_electrons": {"+2": 0, "+1": 1, "0": 0}, "capture_of_a_carrier": {"charge_before": 1, "captures": "hole", "zero_phonon_line_eV": 3.02, "relaxation_energy_eV": 1.46, "mean_phonon_energy_meV": 49, "huang_rhys_factor": null, "classical_barrier_to_nonradiative_capture_eV": null, "emission_peak_if_radiative_eV": 1.55, "emission_width_at_300_K_eV": 0.73}}, "ground_state": {"method": "r²SCAN", "program": "our DFT code", "energy_above_hull_meV_per_atom": 0, "magnetic_order": "none"}, "notes_on_the_results": {"notes": ["Charges from +2 to 0 were calculated, in a supercell of 56 atoms whose images lie 10.2 Å apart. There, at one mean-value k-point, away from Γ, VASP relaxed seven defect structures with PBEsol, and then, with r²SCAN, the best at each charge that the defect held. A relaxation stops, often at its first step in the second functional, once it is predicted to gain under 4 meV more in the first or 8 meV in the second, and that gain is counted. One that runs out of steps may have up to 50 meV left. The size correction (after Kumagai and Oba) uses a static permittivity of 17.2 to 18.2 by axis. Of two sites it is on the one that is lowest at a charge of +2, by 0.61 eV in PBEsol. Its other charges were started only there, and on another site its levels may differ.", "Aligned by the mean electrostatic potential, HSE06's valence-band top lies 0.76 eV below r²SCAN's, and its conduction-band bottom 0.43 eV above r²SCAN's, whose gap is 3.82 eV with the supercell's settings. These values leave out spin–orbit coupling, which narrows the ground state's gap by 0.05 eV. Unless it is said below, a deep level stays put while those edges move, so its depth changes by that edge's shift.", "The formation energies and levels are from single points in our DFT code with r²SCAN, at the same k-point, on the structures that VASP relaxed: the perfect cell's and the defect's at charges of +2, +1 and 0. The elements' energies are our DFT code's too, as the chemical potentials are. The structures, the spins, the orbitals that decide which states count and the relaxation that follows a capture are VASP's. So are r²SCAN's own gap and band edges above, and the energy by which the perfect crystal traps a carrier, which therefore compares only roughly with the energies here.", "At a charge of +2, its 2 nearest W (at first 2.08 Å away) move about 0.15 Å outwards. At a charge of +1, with one unpaired electron and 80% of the atoms' spin on two W and two O, its 2 nearest W (at first 2.08 Å away) move about 0.05 Å outwards. At a charge of 0, its 2 nearest W (at first 2.08 Å away) move about 0.05 Å inwards.", "At a charge of +1 the defect can capture a hole from the valence-band top, which frees 3.02 eV. The atoms then move, by 4.3 amu^½ Å in mass-weighted distance, and give 1.46 eV to phonons, so the emission peaks at 1.55 eV. Of that relaxation, 0.30 eV is the correction for the cell's size, mostly for the ions' polarisation beyond it. The motion and its forces are only those within the cell. By the forces that set off that motion, the phonons' mean energy is 49 meV. That makes the band 0.63 eV wide at half its height in the cold, and 0.73 eV at 300 K. The classical barrier to capture and the Huang–Rhys factor are too sensitive to the small forces that were left on the initial structure to be given. Any error in HSE06's gap passes into these energies. Stiff modes rule the phonons' mean energy, so a Huang–Rhys factor made from it would be a lower bound. The hole is taken from its band's edge, though by this method it first traps itself in this crystal, by 0.82 eV, which would lower the zero-phonon line by as much. In our tests in GaN, this method's emission peaks were 0.15 to 0.9 eV too low.", "No run was made at a negative charge, since the search stops where PBEsol shows no level of the defect's own for more electrons, so such a state isn't ruled out.", "O₂ is taken as no richer than at 1000 K and 1 bar, and all else is at 0 K. With the Fermi level less than 2.62 eV above the valence-band top its energy is below zero, so it would form until it had pushed the Fermi level back.", "The charge +1 is stable by only 0.04 eV, which is within this method's error, so it may not be stable at all. In such a compound of W, HSE06's gap may be too wide as well as too narrow, and the levels' depths err with it. The edges' error also passes into the formation energies of charged states, and of those with a shallow or localised carrier."]}, "run_times": {"this_property": ["Our DFT code, HSE06 single point with band energies (28 atoms, 3×3×3 k-mesh, bands at 2 k-points): 1.7 min on 16 vCPUs (AMD EPYC).", "Our DFT code, r²SCAN single point with band energies (28 atoms, 54 k-points, bands at 4 k-points): 16 s on 4 vCPUs (AMD EPYC).", "Our DFT code, r²SCAN DFPT Γ-point phonons, permittivity and Born charges with their ground state (28 atoms, 3×3×3 k-mesh, further k-points of its own for the field's response): 56 s on 16 vCPUs (AMD EPYC).", "pydefect, finite-size charge corrections, 9 runs: 2 to 3 s each on 4 vCPUs (AMD EPYC), summing to 21 s.", "Our DFT code, r²SCAN single point, 4 runs (1 k-point): from 11 s (55 atoms, charged cell) to 52 s (55 atoms, spin-polarised, charged cell) on 4 vCPUs (Intel Xeon), summing to 1.8 min.", "Its runs, timed or not, include those on the perfect crystal, and any on an element, but not those behind its hull of competing phases."]}}